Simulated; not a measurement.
{"conductor": "Ru (hcp)", "grain_boundary": "asymmetric 77° boundary (9 -5 -4 -3)/(-3 8 -5 -7)", "guest": "O", "series": ["One O atom in each repeat of the asymmetric 77° boundary (9 -5 -4 -3)/(-3 8 -5 -7) of Ru (hcp)"], "method_of_the_energies": "Plane-wave PAW DFT in our DFT code, at 0 K, without vibrations or spin–orbit coupling. The periodic cell has 204 atoms, and two boundaries about 15 Å apart, which an inversion makes alike. r²SCAN relaxed its atoms (to 0.015 eV/Å, on a coarser mesh, and without the program's test for saddles) and its third vector. The energies are single points on a mesh of 24 k-points in the whole zone, in a single layer along the normal, with a Gaussian smearing of 0.15 eV extrapolated to none, and with the search for lower electronic states on. Those in PBEsol and RPBE are on r²SCAN's structures, scaled evenly to each method's own bulk volume. The plane waves fade out smoothly around 540 eV in r²SCAN, 510 eV in PBEsol and 510 eV in RPBE. The segregation energy is the cost of moving the guest to the boundary from the perfect crystal, so a negative one favours the boundary. In the perfect crystal the guest has the lowest of 3 forms that r²SCAN relaxed, in holes that a learned potential proposed or in an atom's place. That cell is fixed, and has 144 sites and 66 k-points. Any of the host's atoms that are gained or lost count at the bulk's energy. The clean boundary has the same cutoffs and k-points.", "method_of_the_resistance": "Landauer transmission at zero bias between two semi-infinite perfect crystals, from plane-wave PAW DFT in our DFT code, in r²SCAN, PBEsol and LAK (the meta-GGA of Lebeda, Aschebrock and Kümmel), all on one structure. The junction's potential comes from a slab of 306 atoms, with about 15 Å or more of each crystal, k-points that span 38 Å or more, a Gaussian smearing of 0.1 eV and no search for lower electronic states. Each crystal's potential comes from a bulk run of its own. The plane waves fade out smoothly around 540 eV in r²SCAN, 510 eV in PBEsol and 570 eV in LAK. The conductance per area, G, is averaged over the electrons' energies at 300 K, with the atoms at rest, and is summed over 62 inequivalent k-points in r²SCAN, on a fixed mesh of 12×10. With G₁ and G₂ the perfect crystals' ballistic conductances, the specific resistance is 1/G − (1/G₁ + 1/G₂)/2, a formula that takes the arriving electrons' directions to be randomised. 1 fΩ m² is 10⁻¹⁵ Ω m². The junction is one boundary of the periodic cell, cut midway to the next on each side, and not relaxed again. The program's second, refined self-consistent run was left out.", "structure_found_by": "The clean boundary is the lowest that r²SCAN relaxed after a search on learned potentials. The learned potential PET-MAD relaxed one O atom in each of 128 of the boundary's holes, which gave 116 unlike sites that lie within 4 Å of its plane and beside a disturbed atom. This series takes that potential's three lowest, and others spread evenly over its ranks. This one was number 22 from the lowest, and r²SCAN relaxed it, with no annealing. The guests repeat with the cell.", "tests": "For three lone O and C atoms at such boundaries in Ru and Cu, finer meshes at the boundary changed the segregation energy by at most 0.025 eV (2.5%). A finer sum over k-points, with 15 Å of each crystal in place of 11, changed the added resistance by at most 3% of itself. Thicker grains weren't tested with a guest. Without one, grains about 1.7 times as thick changed the resistance by 7% in MoSi2, by 4% in Cu and by under 2% in seven other conductors. On 15 ordered grain boundaries in 11 conductors, 25 Å of each crystal in the slab changed the resistance by at most 0.5%. As a second code, SIESTA with TBtrans repeated 21 of our smaller general boundaries and faults in PBEsol, on the same structures and by the same formula. Of those, 9 had guests, and all were drawn at random. Our DFT code's whole resistance differed from SIESTA's by a median 0.9%, and by at most 19%.", "lab_check": "We found no usable measurement of what a known amount of an impurity adds to a boundary's resistance. On elemental metals' clean boundaries this method missed its lab check, as in earlier studies, since real polycrystals resisted up to several times as much. These energies haven't been compared with measurements.", "geometry": {"chosen": "At random, from the boundaries with unlike planes on the two sides that fit a small periodic cell, are turned by over 15° and lie over 10° from a symmetric one. It stands for a general boundary, but isn't a draw from a real film's.", "lower grain": {"plane": "(9 -5 -4 -3)", "along_x": "[-1 -4 5 -3]"}, "upper grain": {"plane": "(-3 8 -5 -7)", "along_x": "[-4 -1 5 -3]"}, "disorientation_deg": 77, "that_smallest_equivalent_rotation's_axis_from_the_boundary's_normal_deg": 36, "largest_strain_of_either_grain_in_the_plane_percent": 0.14, "r²SCAN_lattice_constants_A": [2.704, 2.704, 4.262]}, "guests_per_nm2": 1.09, "segregation_energy_eV": {"r²SCAN": -1.64, "PBEsol": -1.69, "RPBE": -1.54}, "resistance": {"r²SCAN": {"specific_resistance_fOhm_m2": 0.766, "conductance_per_fOhm_m2": 0.7174, "perfect_crystal's_ballistic_conductance_per_fOhm_m2": {"lower grain": 1.53, "upper grain": 1.66}, "percent_of_channels_reflected": {"lower grain": 53.2, "upper grain": 56.7}, "percent_that_must_reflect_for_want_of_a_channel_at_the_same_wavevector_of_this_cell": {"lower grain": 1.0, "upper grain": 8.0}, "change_in_the_resistance_on_every_other_k_point_percent": -0.8}, "PBEsol": {"specific_resistance_fOhm_m2": 0.768, "conductance_per_fOhm_m2": 0.7145, "perfect_crystal's_ballistic_conductance_per_fOhm_m2": {"lower grain": 1.53, "upper grain": 1.65}, "percent_of_channels_reflected": {"lower grain": 53.2, "upper grain": 56.6}, "percent_that_must_reflect_for_want_of_a_channel_at_the_same_wavevector_of_this_cell": {"lower grain": 1.0, "upper grain": 8.0}, "change_in_the_resistance_on_every_other_k_point_percent": -0.7}, "LAK": {"specific_resistance_fOhm_m2": 0.775, "conductance_per_fOhm_m2": 0.7133, "perfect_crystal's_ballistic_conductance_per_fOhm_m2": {"lower grain": 1.53, "upper grain": 1.66}, "percent_of_channels_reflected": {"lower grain": 53.5, "upper grain": 57.0}, "percent_that_must_reflect_for_want_of_a_channel_at_the_same_wavevector_of_this_cell": {"lower grain": 1.0, "upper grain": 9.0}, "change_in_the_resistance_on_every_other_k_point_percent": -0.7}}, "its_range_across_methods_as_percent_of_their_mean": 1.2, "resistivity_that_one_such_boundary_across_a_line_every_10_nm_would_add_uOhm_cm": {"r²SCAN": 7.66, "PBEsol": 7.68, "LAK": 7.75}, "the_clean_boundary": {"r²SCAN_energy_J_m2": 1.85, "specific_resistance_fOhm_m2": {"r²SCAN": 0.704, "PBEsol": 0.706, "LAK": 0.713}}, "added_resistance": {"fOhm_m2": {"r²SCAN": 0.062, "PBEsol": 0.062, "LAK": 0.062}, "as_percent_of_the_clean": {"r²SCAN": 8.8, "PBEsol": 8.8, "LAK": 8.7}, "agreement": "Every method has the resistance rise.", "fOhm_m2_on_every_other_k_point": {"r²SCAN": 0.063, "PBEsol": 0.063, "LAK": 0.064}}, "the_boundary": {"about": "In r²SCAN, against the perfect crystal with as many atoms. An atom is disturbed if its dozen or so nearest neighbours lie, as a root mean square, over 0.26 Å from their places on either side. Those counts, the distances and the holes are of the host's atoms alone. A guest's neighbours reach to 1.25 times its shortest bond to another element, allowing for the atoms' sizes.", "guests": [{"height_over_the_boundary's_plane_A": 0.4, "neighbours_A": [["Ru", 1.95], ["Ru", 1.97], ["Ru", 2.01], ["Ru", 2.06]], "Voronoi_volume_A3": 10.8, "Bader_charge_e": -0.99}], "the_guest_in_the_bulk": {"sort": "an added atom", "neighbours_A": [["Ru", 1.88], ["Ru", 1.91], ["Ru", 1.91], ["Ru", 1.91]], "Voronoi_volume_A3": 9.9, "Bader_charge_e": -0.98}, "farthest_that_a_host_atom_moved_A": 0.44, "with_the_guests": {"repeat's_area_A2": 92.0, "excess_volume_A3_per_A2": 0.33, "disturbed_atoms_per_nm2": 33.7, "thickness_of_their_layer_A": 5.4, "change_in_pairs_within_3.24_A_per_nm2": {"Ru–Ru": -21.7}, "shortest_distances_A": {"Ru–Ru": {"here": 2.32, "in_the_bulk": 2.64}}, "roomiest_hole's_distance_to_its_atoms_A": {"here": 2.16, "in_the_bulk": 1.89}}, "clean": {"repeat's_area_A2": 92.0, "excess_volume_A3_per_A2": 0.25, "disturbed_atoms_per_nm2": 32.6, "thickness_of_their_layer_A": 5.1, "change_in_pairs_within_3.24_A_per_nm2": {"Ru–Ru": -18.5}, "shortest_distances_A": {"Ru–Ru": {"here": 2.28, "in_the_bulk": 2.64}}, "roomiest_hole's_distance_to_its_atoms_A": {"here": 2.13, "in_the_bulk": 1.89}}}, "structure": {"repeat_in_the_plane_A": [[8.3278, 0.0, 0.0], [-1.3171, 11.0508, 0.0]], "lower_crystal": {"fills_the_heights_below_A": 0.0, "vectors_A": [[8.3278, 0.0, 0.0], [-1.3171, 11.0508, 0.0], [3.945, -2.4985, 0.2934]], "atoms_A": [["Ru", 4.272, 11.716, -1.051], ["Ru", 3.614, 9.329, -0.122]]}, "atoms_between_A": [["Ru", 3.394, 1.719, 0.128], ["Ru", -0.767, 6.835, 0.158], ["Ru", 6.027, 10.278, 0.406], ["Ru", 3.181, 4.328, 0.463], ["Ru", 1.644, 7.782, 0.7], ["Ru", 7.125, 1.829, 0.761], ["Ru", 5.584, 5.27, 0.989], ["Ru", 1.419, 10.391, 1.051], ["Ru", 1.206, 2.772, 1.302], ["Ru", 5.364, 7.887, 1.327], ["Ru", 5.15, 0.276, 1.586], ["Ru", 0.984, 5.381, 1.635], ["Ru", -0.557, 8.839, 1.887], ["Ru", 4.938, 2.879, 1.927], ["Ru", 3.386, 6.329, 2.187], ["Ru", 0.555, 0.402, 2.254], ["Ru", 7.344, 3.819, 2.501], ["Ru", 3.163, 8.946, 2.529], ["Ru", 7.113, 6.454, 2.76], ["Ru", 2.968, 1.331, 2.796], ["Ru", 5.594, 9.892, 3.042], ["Ru", 2.735, 3.94, 3.096], ["Ru", 1.185, 7.396, 3.352], ["Ru", 6.697, 1.444, 3.409], ["Ru", 5.129, 4.869, 3.629], ["Ru", 0.982, 10.007, 3.678], ["Ru", 4.943, 7.492, 3.956], ["Ru", 0.773, 2.38, 3.984], ["Ru", 3.393, 10.966, 4.24], ["Ru", 0.569, 4.987, 4.287], ["Ru", -0.989, 8.488, 4.508], ["Ru", 4.555, 2.506, 4.592], ["Ru", 2.924, 5.981, 4.804], ["Ru", 0.166, 0.019, 4.929], ["Ru", 6.944, 3.471, 5.113], ["Ru", 2.704, 8.584, 5.145], ["Ru", 6.694, 6.019, 5.263], ["Ru", 2.577, 0.951, 5.441], ["Ru", 5.058, 9.503, 5.545], ["Ru", 2.359, 3.523, 5.666], ["Ru", 0.726, 7.016, 5.938], ["Ru", 6.341, 1.059, 5.999], ["Ru", 4.721, 4.592, 6.31], ["Ru", 0.548, 9.646, 6.313], ["Ru", 4.301, 7.144, 6.597], ["Ru", 0.538, 1.989, 6.73], ["Ru", 3.098, 10.519, 6.976], ["Ru", 0.189, 4.655, 7.022], ["Ru", 4.049, 2.144, 7.286], ["O", 5.973, 2.421, 7.425], ["Ru", 6.656, 6.444, 7.556], ["Ru", 6.092, 9.008, 7.561], ["Ru", 2.101, 6.583, 7.977], ["Ru", 2.589, 4.043, 8.053], ["Ru", -0.584, 10.798, 8.298], ["Ru", 0.064, 8.206, 8.311], ["Ru", 6.389, 4.116, 8.515], ["Ru", 7.12, 1.358, 8.619], ["Ru", 3.826, 8.394, 8.802], ["Ru", 4.409, 5.792, 8.828], ["Ru", 1.816, 10.094, 9.067], ["Ru", 2.39, 1.613, 9.13], ["Ru", 0.437, 3.307, 9.354], ["Ru", -0.153, 5.857, 9.474], ["Ru", 5.552, 10.195, 9.758], ["Ru", 6.194, 7.671, 9.777], ["Ru", 4.845, 0.885, 9.9], ["Ru", 4.207, 3.458, 10.024], ["Ru", 2.239, 5.236, 10.316], ["Ru", 1.608, 7.786, 10.326], ["Ru", -0.38, 9.491, 10.623], ["Ru", 0.287, 1.013, 10.673], ["Ru", 6.609, 2.745, 10.854], ["Ru", 5.972, 5.288, 10.904], ["Ru", 3.997, 7.063, 11.161], ["Ru", 3.34, 9.64, 11.195], ["Ru", 2.682, 0.302, 11.414], ["Ru", 2.022, 2.846, 11.458], ["Ru", 0.049, 4.599, 11.749], ["Ru", -0.592, 7.169, 11.817], ["Ru", 5.744, 8.929, 12.063], ["Ru", 6.395, 0.435, 12.092], ["Ru", 4.431, 2.159, 12.293], ["Ru", 3.779, 4.72, 12.364], ["Ru", 1.813, 6.47, 12.641], ["Ru", 1.152, 9.038, 12.687], ["Ru", -0.834, 10.782, 12.933], ["Ru", -0.174, 2.278, 12.971], ["Ru", 6.188, 4.021, 13.204], ["Ru", 5.523, 6.587, 13.261], ["Ru", 3.555, 8.334, 13.507], ["Ru", 2.899, 10.889, 13.541], ["Ru", 2.237, 1.588, 13.784], ["Ru", 1.582, 4.14, 13.843], ["Ru", -0.393, 5.885, 14.098], ["Ru", 7.281, 8.443, 14.154], ["Ru", 5.307, 10.191, 14.398], ["Ru", 5.958, 1.699, 14.426], ["Ru", 3.994, 3.44, 14.672], ["Ru", 3.337, 6.005, 14.729], ["Ru", 1.361, 7.748, 14.976], ["Ru", 0.703, 10.308, 15.019]], "upper_crystal": {"fills_the_heights_above_A": 15.142, "vectors_A": [[-8.3278, 0.0, 0.0], [1.3171, -11.0508, 0.0], [-2.6312, 4.303, 0.2932]], "atoms_A": [["Ru", 0.702, 10.305, 15.02], ["Ru", -0.829, 10.777, 12.918]]}}, "run_times": ["relaxations of the guest in the boundary's holes, on the learned potential PET-MAD (204 atoms): 318 s on 32 vCPUs (Intel Xeon).", "r²SCAN relaxation of the boundary with its guest, in our DFT code (204 atoms): 18 s on one H200.", "r²SCAN single points of the grains' perfect crystals, in our DFT code, 2 runs (2 atoms): 6 to 12 s each on one H200.", "r²SCAN relaxation of the clean boundary, in our DFT code (202 atoms): 14 s on one H200.", "relaxations of the guest in the perfect crystal's holes, on the learned potential PET-MAD (145 atoms): 95 s on 16 vCPUs (Intel Xeon).", "r²SCAN relaxation of the guest in the perfect crystal, in our DFT code, 3 runs (144 to 145 atoms): 184 to 344 s each on 16 vCPUs (AMD EPYC).", "r²SCAN single point of the perfect supercell, in our DFT code (144 atoms): 56 s on 16 vCPUs (AMD EPYC).", "r²SCAN single point of the guest in the perfect crystal, in our DFT code (145 atoms): 90 s on one H200.", "r²SCAN single point of the perfect supercell, in our DFT code (144 atoms): 72 s on one H200.", "PBEsol relaxation of the bulk, in our DFT code (2 atoms): 8 s on 16 vCPUs (AMD EPYC).", "PBEsol single point of the guest in the perfect crystal, in our DFT code (145 atoms): 56 s on one H200.", "PBEsol single point of the perfect supercell, in our DFT code (144 atoms): 40 s on one H200.", "RPBE relaxation of the bulk, in our DFT code (2 atoms): 9 s on 16 vCPUs (AMD EPYC).", "RPBE single point of the guest in the perfect crystal, in our DFT code (145 atoms): 57 s on one H200.", "RPBE single point of the perfect supercell, in our DFT code (144 atoms): 44 s on one H200.", "r²SCAN single point of the bicrystal with its guests, in our DFT code (204 atoms): 96 s on one H200.", "PBEsol single point of the bicrystal with its guests, in our DFT code (204 atoms): 41 s on one H200.", "PBEsol single points of the grains' perfect crystals, in our DFT code (2 atoms): 9 s on one H200.", "RPBE single point of the bicrystal with its guests, in our DFT code (204 atoms): 43 s on one H100.", "RPBE single points of the grains' perfect crystals, in our DFT code (2 atoms): 10 s on one H200.", "r²SCAN single point of the bicrystal, in our DFT code (202 atoms): 90 s on one H100.", "PBEsol single point of the bicrystal, in our DFT code (202 atoms): 56 s on one H200.", "RPBE single point of the bicrystal, in our DFT code (202 atoms): 45 s on one H200.", "r²SCAN transmission in our DFT code, 2 runs (305 to 306 atoms): 259 to 279 s each on one H200.", "PBEsol transmission in our DFT code, 2 runs (305 to 306 atoms): 231 to 246 s each on one H200.", "LAK transmission in our DFT code, 2 runs (305 to 306 atoms): 287 to 329 s each on one H200.", "r²SCAN relaxation of the boundary with its guests taken out again, in our DFT code (202 atoms): 19 s on one H200."]}